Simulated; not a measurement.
{"formula": "Mn3Ga", "space_group": "Fm-3m", "property": "magnetic ground state among collinear orders", "method": {"name": "r²SCAN", "program": "dft", "known_error": "On metals of V to Ni other than oxides and halides in our tests, it told rightly whether a magnet has a net moment or is an antiferromagnet in 82 of 96, made strong magnets' net moments 14% too large on average, and gave moments to 13 of 22 that have no magnetic order. Its competing phases and elements may have used any of our builds. Put on one zero, their energies agreed within 0.13 meV per atom in nine of ten, but about one magnetic run in fifty ended in another state."}, "notes": ["The moments are spins alone, and a site's is that within a sphere whose radius is about 0.4 of its atom's shortest bond.", "A label such as Mn1 counts that element's sites, in the structure's order.", "Moments that are too large can reverse the polarisation's sign, as they do in iron.", "In our tests r²SCAN made most magnetic metals' net moments too large, a few by over half. A weak moment can be several times too large, and even a large one may not be real.", "r²SCAN's large moments on Mn made several metals' volumes over 5% too large in our tests."], "caution": "Some of these results are doubtful; see the notes after them.", "structure": {"cell": {"a": 6.157}, "sites": [["Mn", "4a", 0, 0, 0], ["Mn", "8c", 0.25, 0.25, 0.25], ["Ga", "4b", 0.5, 0.5, 0.5]], "relaxed_in": "r²SCAN", "starting_structure": "a calculated one from the Materials Project"}, "values": {"magnetic_order": "ferrimagnetic", "kind_of_order_is_decided_in_this_method": true, "net_moment_μB_per_formula_unit": 3.8, "magnetisation_T": 0.76, "site_moments_μB": {"Mn1": -3.74, "Mn2": 3.78, "Ga": -0.09}, "spin_polarisation_at_fermi_level_percent": -2, "list_of_orders": [{"order": "the ground state's order (spins opposed in all of the Mn1–Mn2 pairs at 2.67 Å and none of the Mn2–Mn2 pairs at 3.08 Å)", "energy_meV_per_magnetic_atom": -246}, {"order": "spins opposed in 1/4 of the Mn1–Mn2 pairs at 2.67 Å and half of the Mn2–Mn2 pairs at 3.08 Å", "energy_meV_per_magnetic_atom": -95}, {"order": "spins opposed in half of the Mn1–Mn2 pairs at 2.67 Å and 2/3 of the Mn2–Mn2 pairs at 3.08 Å", "energy_meV_per_magnetic_atom": -89}, {"order": "parallel spins", "energy_meV_per_magnetic_atom": 0}]}, "measured": ["Measured on Mn3Ga (cubic D0_3, Fm-3m): saturation magnetisation 0.113 T (film, 300 K, on V-buffered MgO, possible atomic disorder).", "Measured on Mn3Ga (D0_3, Fm-3m): saturation magnetisation 0.113 T (300 K, sputtered film on V (001)).", "Measured on Mn3Ga (cubic D0_3, Fm-3m): saturation moment per atom 0.133 μB (film, 300 K, on V-buffered MgO, possible atomic disorder)."], "ground_state": {"method": "r²SCAN", "program": "dft", "energy_above_hull_meV_per_atom": 15}, "notes_on_the_results": {"notes": ["By their coarse meshes of k-points, the list's energies can be several meV off.", "The polarisation is averaged over about 0.1 eV, and is negative since it favours the minority spin.", "The crystal lies 15 meV per atom above another structure of this formula, one from the Materials Project in space group I4/mmm.", "Spins are opposed in all of the Mn1–Mn2 pairs at 2.67 Å and in none of the Mn2–Mn2 pairs at 3.08 Å.", "This is the lowest state found from 19 collinear starts. The list's distances and energies, per Mn, are from rougher runs with fewer k-points, on one structure close to the final one. With the two compared states relaxed and with the full k-points, this state lies 190 meV per Mn below parallel spins. The list leaves out further states, from −84 up."]}}